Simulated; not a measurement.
{"formula": "PbPuCl6", "space_group": "R-3", "property": "relaxed structure and formation energy", "method": {"name": "r²SCAN+rVV10", "program": "dft", "known_error": "On compounds of Pa to Cm in our tests, with or without rVV10, it missed over 50 measured formation enthalpies by 0.07 to 0.08 eV per atom and 147 volumes by 2.2% on average."}, "notes": ["A learned potential took the relaxation's first steps, and DFT finished it. No distortion of lower symmetry was looked for, except any that an order of spins or orbitals brings, so the crystal may be unstable against one.", "The values with spin–orbit coupling rest on a further run, with no atom moved and the spins started along c. All the others leave it out. With Pa to Cm we haven't tested the coupling's effect on the formation energy against measurement, and it can differ much between functionals and between programs.", "The hull is built from a list of measured and predicted phases of these elements, in the same method. Most of those were relaxed by a learned potential and then loosely by DFT, which in a few left the potential's cell as it was.", "In our tests the cohesive energies of Th to Cm missed by up to 1 eV per atom.", "Without spin–orbit coupling, which lowers free atoms of Tl, Pb, Bi and Po, the cohesive energy is too high.", "The density takes Pu's mass number as 244.", "The formation energy is relative to fcc Pb, distorted δ-Pu (not its usual form, antiferromagnetic in r²SCAN+rVV10, unlike the real metal) and Cl₂ molecules.", "Our list of phases has no other structure of this formula, so none was compared.", "A partly filled 5f shell has several states in r²SCAN, and a calculation can end in one that is up to 0.1 eV per atom above the lowest, with another gap and another ranking of the magnetic orders.", "The moments on plutonium are the spins alone, without the orbital moment, which opposes the spin and is usually as large or larger. The real moments on plutonium, and their order, may be quite different, or they may vanish.", "Plutonium has no stable isotope, so this crystal is radioactive.", "r²SCAN+rVV10 can choose the wrong magnetic order, or give one to a crystal that really has none."], "caution": "Some of these results are doubtful; see the notes after them.", "structure": {"cell": {"a": 6.546, "c": 19.057}, "sites": [["Pb", "3a", 0, 0, 0], ["Pu", "3b", 0, 0, 0.5], ["Cl", "18f", 0.0298, 0.3342, 0.4192]], "relaxed_in": "r²SCAN+rVV10", "before_relaxation": {"source": "a calculated one from the Open Quantum Materials Database", "space_group": "R-3", "cell": {"a": 6.762, "c": 18.778}, "sites": [["Pb", "3a", 0, 0, 0], ["Pu", "3b", 0, 0, 0.5], ["Cl", "18f", 0.0107, 0.3197, 0.4203]]}}, "values": {"formation_energy_eV_per_atom": -1.855, "energy_above_hull_meV_per_atom": 39, "cohesive_energy_eV_per_atom": 3.69, "band_gap_eV": 0.88, "gap_is_direct": false, "least_direct_gap_eV": 0.94, "density_g_per_cm3": 4.68, "volume_Å3_per_atom": 29.47, "magnetic_order": "ferromagnetic", "kind_of_order_is_decided_in_this_method": false, "net_moment_μB_per_formula_unit": 4.0, "formation_energy_with_spin_orbit_eV_per_atom": -1.833, "band_gap_with_spin_orbit_eV": 1.0, "dimensions_of_bonding": 3, "is_polar": false, "nearest_neighbours_Å": {"Pu–Cl": 2.6, "Pb–Cl": 2.88}, "neighbours": {"Pb": "6 Cl at 2.88 Å [PbCl₆ octahedron]", "Pu": "6 Cl at 2.60 Å [PuCl₆ octahedron]", "Cl": "1 Pu at 2.60 Å and 1 Pb at 2.88 Å"}, "lowest_mixture_of_other_formulas": [{"formula": "PuCl4", "space_group": "C2/c", "share_of_atoms": 0.625, "formation_energy_eV_per_atom": -2.151, "structure_is_by_analogy": true}, {"formula": "PbCl2", "space_group": "Pnma", "share_of_atoms": 0.375, "formation_energy_eV_per_atom": -1.464, "structure_is_from": "the Materials Project"}], "energy_above_that_mixture_meV_per_atom": 39}, "notes_on_the_results": {"notes": ["The lowest orders that were compared lie within 1 meV per magnetic atom of each other, so in this method the crystal would order only below about 10 K, if at all, unless other pairs of spins couple more strongly.", "Through its 6 Cl, Pb shares corners with 6 Pu. Through its 6 Cl, Pu shares corners with 6 Pb.", "The magnetic order is undecided, since the lowest states are too close to rank with confidence.", "The gap depends on the order: in r²SCAN+rVV10 and on the same k-points, another state, with opposed spins and no net moment, has a gap that is 0.12 eV wider.", "The band gap is indirect, from the zone-boundary point k = (0, 0, 1.5) to the zone-boundary point k = (0, 0.5, 1). Both edges of the gap belong to the majority spin. The least direct gap within one spin lies at the zone-boundary point k = (0, 0, 1.5). r²SCAN puts the filled 5f levels of plutonium too high and the empty ones too low, so the real gap may be much wider than r²SCAN's, as it was by 1.5 to 2 eV in our tests of three dioxides. Here k is in the reciprocal axes of the conventional cell.", "Spin–orbit coupling changes the gap by at most a third, and on average narrows the direct gaps by under a third of the least one, so the bands are taken not to be inverted by it."]}, "run_times": {"relaxation_and_ground_state": ["The learned potential PET-OMat, first guess at the structure, which DFT may not use (8 atoms): 8 s on 4 vCPUs (AMD EPYC).", "r²SCAN+rVV10 single point, 4 runs (8 atoms, spin-polarised): from 30 s (98 k-points, light settings) to 1.7 min (50 k-points) on 4 vCPUs, summing to 3.5 min.", "r²SCAN+rVV10 single point, 6 runs (spin-polarised): from 20 s (16 atoms, 49 k-points, light settings) to 1.9 min (16 atoms, 100 k-points) on 16 vCPUs, summing to 5.4 min.", "r²SCAN+rVV10 relaxation (8 atoms, 98 k-points, spin-polarised, 7 steps): 1.8 min on 16 vCPUs (Intel Xeon).", "r²SCAN+rVV10 single point with band energies, 2 runs (8 atoms, 200 k-points, spin-polarised): 19 s (bands at 18 k-points) and 39 s (bands at 91 k-points) on 16 vCPUs.", "r²SCAN+rVV10 single point with band energies (8 atoms, 4×4×4 k-mesh, bands at 13 k-points, spin-polarised): 79 s on 4 vCPUs (Intel Xeon).", "r²SCAN+rVV10+SOC single point with band energies, 2 runs (8 atoms, 4×4×4 k-mesh): 58 s (bands at 13 k-points) and 2.3 min (with a search for the band edges over many further k-points) on 16 vCPUs (AMD EPYC).", "Together these used 3.4 vCPU-hours."]}}